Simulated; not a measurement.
{"formula": "Sc2VO4(AsO4)", "space_group": "I-4m2", "property": "lattice thermal conductivity", "of": {"temperature_K": 600}, "method": {"name": "the phonons' Boltzmann equation with three-phonon, four-phonon and isotope scattering, and wave-like tunnelling between branches, on forces from r²SCAN", "program": "The DFT code, phono3py 4.13 and FourPhonon 1.3, with our own scripts for the force constants", "known_error": "In our test of r²SCAN near 300 K on 7 crystals with such strongly damped phonons, it was typically a factor of 1.4 from the measured value, and mostly too low."}, "notes": ["The crystal is taken as perfectly ordered, and any mixing of its elements on one kind of site, as in a solid solution, would usually lower the conductivity, and greatly if their masses differ widely.", "The conductivity is a mean over directions, for the perfect lattice as it is at 0 K, whether or not that survives to this temperature.", "The force constants were fitted to the forces in 118 randomly displaced supercells, with Born charges found by perturbation theory with r²SCAN.", "The strongest bonds set the cubic forces' share, which says little of a loosely held atom.", "The carriers' medians are weighted by the heat that each mode carries, and that of the free path needn't be the product of the other two. These medians follow whichever modes still carry the heat, so more scattering can raise them.", "Branches are counted from the lowest at each wavevector.", "The phonons' mesh has 686 wavevectors, and a listed mode's share of the heat is that of all its equivalent wavevectors together. The modes nearest Γ also stand for the longer waves that the mesh misses, so their shares, and those of the lowest frequencies, depend on the mesh. The four-phonon rates are sampled at random, so the lifetime and share of a mode that is scattered mostly that way can be far off.", "Tunnelling between branches is in the conductivity, and is left out of the shares of the heat and of the medians.", "An element's sites are numbered in the order in which the structure lists them.", "Wavevectors q are in the reciprocal axes of the conventional cell.", "The remaining notes are on the crystal's structure and ground state.", "In our tests on thirteen oxides of pentavalent V, the gap in r²SCAN was from 13% narrower than the measured one to 30% wider, and more often wider."], "caution": "Some of these results are doubtful; see the notes after them.", "values": {"conductivity_W_per_m_K": 2.6, "conductivity_by_axis_W_per_m_K": {"a": 2.6, "b": 2.6, "c": 2.5}, "isotopically_pure_conductivity_W_per_m_K": 2.6, "conductivity_in_100_nm_grains_W_per_m_K": 2.4, "frequency_below_which_heat_is_carried_in_100_nm_grains_cm-1": {"50%": 119, "90%": 343}, "percent_of_heat_by_the_lowest_three_branches_in_100_nm_grains": 54, "lattice_thermal_diffusivity_mm2_per_s": 0.81, "isochoric_heat_capacity_MJ_per_m3_K": 3.22, "heat_carriers": {"median_free_path_nm": 3.0, "median_speed_km_per_s": 2.9, "median_lifetime_ps": 0.8, "percent_of_heat_capacity_that_carries_half_the_heat": 1.7}, "frequency_below_which_heat_is_carried_cm-1": {"50%": 105, "90%": 330}, "percent_of_heat_by_frequency_cm-1": {"0 to 100": 49, "100 to 200": 28, "200 to 300": 11, "300 to 400": 5, "400 to 500": 1, "500 to 600": 0, "600 to 700": 0, "700 to 800": 0, "800 to 900": 4, "over 900": 1}, "percent_of_heat_by_branch": {"1": 23, "2": 18, "3": 17, "4": 4, "5": 3, "6": 4, "7 to 36": 31}, "modes_that_carry_the_most_heat": [{"branch": 1, "at": "q = (1/7, 0, 0)", "equivalent_wavevectors": 4, "frequency_cm-1": 21, "speed_km_per_s": 2.9, "lifetime_ps": 38, "percent_of_heat": 5.8}, {"branch": 3, "at": "q = (1/7, 0, 0)", "equivalent_wavevectors": 4, "frequency_cm-1": 57, "speed_km_per_s": 7.8, "lifetime_ps": 3.6, "percent_of_heat": 3.9}, {"branch": 3, "at": "q = (1/7, 1/7, 0)", "equivalent_wavevectors": 4, "frequency_cm-1": 70, "speed_km_per_s": 6.8, "lifetime_ps": 4.6, "percent_of_heat": 3.4}, {"branch": 3, "at": "q = (0, 0, 1/7)", "equivalent_wavevectors": 2, "frequency_cm-1": 71, "speed_km_per_s": 8.9, "lifetime_ps": 3.2, "percent_of_heat": 2.6}, {"branch": 3, "at": "q = (1/7, 0, 1/7)", "equivalent_wavevectors": 8, "frequency_cm-1": 84, "speed_km_per_s": 7.7, "lifetime_ps": 1.2, "percent_of_heat": 2.4}, {"branch": 2, "at": "q = (1/7, 0, 1/7)", "equivalent_wavevectors": 8, "frequency_cm-1": 50, "speed_km_per_s": 4.7, "lifetime_ps": 3.2, "percent_of_heat": 2.3}, {"branch": 1, "at": "q = (2/7, 1/7, 1/7)", "equivalent_wavevectors": 16, "frequency_cm-1": 66, "speed_km_per_s": 4.2, "lifetime_ps": 2.1, "percent_of_heat": 1.7}, {"branch": 1, "at": "q = (2/7, 0, 0)", "equivalent_wavevectors": 4, "frequency_cm-1": 41, "speed_km_per_s": 2.8, "lifetime_ps": 15, "percent_of_heat": 1.6}], "heat_capacity_weighted_anharmonic_linewidth_percent_of_frequency": 6.1, "cubic_forces_at_classical_thermal_displacements_percent_of_harmonic": 20, "four_phonon_percent_of_heat_carrying_phonons_scattering": 19, "tunnelling_percent_of_conductivity": 35}, "structure": {"cell": {"a": 6.753, "c": 6.119}, "sites": [["Sc", "2a", 0, 0, 0], ["Sc", "2c", 0, 0.5, 0.25], ["V", "2b", 0, 0, 0.5], ["As", "2d", 0, 0.5, 0.75], ["O", "8i", 0.1915, 0, 0.6806], ["O", "8i", 0.3123, 0, 0.0687]], "relaxed_in": "r²SCAN", "starting_structure": "a calculated one, made by putting other elements into a structure from the Materials Project or the Crystallography Open Database and relaxing it with the learned potential PET-OMat"}, "ground_state": {"method": "r²SCAN", "program": "dft", "energy_above_hull_meV_per_atom": 1, "magnetic_order": "none"}, "notes_on_the_results": {"notes": ["The conductivity would be 19% higher without four-phonon scattering, and unchanged in the relaxation-time approximation.", "Our own correction for the longest sound waves, which phono3py's mesh samples poorly, gives 7% of the conductivity.", "The grains' walls are taken to scatter every phonon. The conductivity in grains includes 0.93 W/(m K) of tunnelling, which was calculated again with the walls' scattering added to the modes' widths.", "Tunnelling isn't calculated again for the mean values without four-phonon scattering and with one isotope of each element, but is held at 0.93 W/(m K).", "By the fitted force constants, the lowest optical mode at Γ is 98 cm⁻¹, moving the atoms mostly perpendicular to c, with 100% of its kinetic energy on O (57% on O1 and 43% on O2); and the lowest mode of the waves that double the cell, at q = (1/2, 0, 1/2), is 92 cm⁻¹, moving the atoms mostly perpendicular to c, with 50% of its kinetic energy on O (28% on O2 and 22% on O1), 31% on As and 14% on Sc. A mode can be low because its atoms are heavy, so these shares needn't show which atom is held most loosely.", "At 600 K its phonons are strongly damped. Heat then also shifts their frequencies, which is left out, and can change the value by a third or more.", "A separate calculation of its harmonic spectrum, by frozen waves, found no imaginary mode at its own wavevectors."]}, "run_times": {"this_property": ["Drawing of randomly displaced supercells: 2 s on 4 vCPUs (AMD EPYC).", "r²SCAN single point, 72 runs: from 12 s (48 atoms, 4 k-points) to 31 s (48 atoms, 2×2×2 k-mesh) on 4 vCPUs (AMD EPYC), summing to 22 min.", "r²SCAN single point, 50 runs: from 6 s (60 atoms, 9 k-points) to 14 s (60 atoms, 2×2×2 k-mesh) on 16 vCPUs (AMD EPYC), summing to 8.7 min.", "r²SCAN DFPT permittivity and Born charges with their ground state (12 atoms, 4×4×4 k-mesh, further k-points of its own for the field's response): 12 s on 4 vCPUs (AMD EPYC).", "phono3py and FourPhonon, phonon Boltzmann transport with three-phonon scattering and randomly sampled four-phonon processes, after a fit of force constants to given forces (12 atoms, 686 three-phonon q-points): 2.9 min on 16 vCPUs (Intel Xeon).", "Together these used 4.6 vCPU-hours."]}}